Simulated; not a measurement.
{"formula": "NiSO4", "space_group": "Cmcm", "property": "relaxed structure and ground state", "method": {"name": "PBE+D3", "program": "dft", "in_general": "The crystal is relaxed with density functional theory in a plane-wave PAW code, using PBE+D3, with spin. That is PBE, a GGA functional, with the D3(BJ) correction for dispersion forces. DFT starts from a learned potential's guess (PET-MAD or PET-OMat) where that lies near the starting structure, and from the starting structure too where the guess goes far. A few collinear magnetic orders are tried wherever a moment survives, and the relaxation keeps the starting symmetry unless such an order lowers it. All this is at 0 K, for perfectly ordered crystals, without zero-point energy, spin–orbit coupling or a Hubbard U."}, "caution": "Some of these results are doubtful; see the notes after them.", "values": {"volume_Å3_per_atom": 10.77, "density_g_per_cm3": 3.98, "formation_energy_eV_per_atom": -1.142, "band_gap_eV": 1.2, "least_direct_gap_eV": 1.29, "magnetic_order": "antiferromagnetic", "net_spin_moment_μB_per_formula_unit": 0.0, "largest_atomic_spin_moment_μB": 1.58}, "structure": {"cell": {"a": 5.194, "b": 7.882, "c": 6.313}, "sites": [["Ni", "4a", 0, 0, 0], ["S", "4c", 0, 0.3519, 0.25], ["O", "8f", 0, 0.2525, 0.0535], ["O", "8g", 0.2361, 0.4672, 0.25]], "relaxed_in": "PBE+D3", "starting_structure": "a measured one from the Crystallography Open Database", "before_relaxation": {"space_group": "Cmcm", "cell": {"a": 5.155, "b": 7.842, "c": 6.338}, "sites": [["Ni", "4a", 0, 0, 0], ["S", "4c", 0, 0.36, 0.25], ["O", "8f", 0, 0.25, 0.05], ["O", "8g", 0.25, 0.48, 0.25]]}}, "measured": ["Measured at an unlisted temperature: a = 5.155 Å, b = 7.842 Å and c = 6.338 Å (Dimaras, Acta Crystallographica 10, 313, 1957; COD 2310561). The relaxed volume is 0.9% larger. In the measured cell, the relaxed fractional coordinates put every atom within 0.13 Å of its measured place. One S atom's 4 nearest O in the measured crystal lie at a mean of 1.56 Å, and in the relaxed one the same atoms lie at a mean of 1.50 Å. Either the calculation or the measurement may be at fault, since published coordinates are often much less sure than the cell."], "notes_on_the_results": {"notes": ["Relaxed NiSO₄: space group Cmcm, 12 atoms in the primitive cell, 10.77 Å³ per atom, 3.98 g/cm³", "Neighbours: Ni has 6 O (2 at 2.02 and 4 at 2.11 Å) [NiO₆ octahedron, angles 81 to 99°]. S has 4 O (2 at 1.47 and 2 at 1.53 Å). O1 has 1 S at 1.47 Å and 1 Ni at 2.02 Å (S–O–Ni 132°). O2 has 1 S at 1.53 Å and 2 Ni at 2.11 Å. The shortest Ni–Ni distance is 3.16 Å.", "DFT ends in this structure both from the starting structure and from a learned potential's guess.", "Formation energy: −1.142 eV per atom, from ferromagnetic fcc Ni (space group Fm-3m), orthorhombic S₈ (space group Fddd) and O₂ molecules.", "D3's coefficients for Ni aren't steady in this crystal. As its lengths go from 85% to 102%, their change moves D3's energy by 18.2 meV per atom, by the program s-dftd3. In our tests of HSE06+D3, crystals in which it moved by over 8 meV per atom typically came out 2% larger in volume than in r²SCAN+rVV10, and others 3% smaller. So this cell and its energy may be false.", "Magnetism: antiferromagnetic, with no net moment. Spins are parallel out to 3.16 Å, and opposed in all of the Ni–Ni pairs at 4.72 Å and in none at 5.19 Å. The spins form alternating (010) layers, 3.9 Å apart. The moments within atomic spheres, whose radii are about 0.4 of each atom's shortest bond and so grow with it, are Ni ±1.58, O2 ±0.07 μB.", "This is the lowest state found from ten collinear starts. On the structure relaxed from parallel spins, rougher runs with fewer k-points give the states these energies in meV per Ni, by the share of Ni–Ni pairs that are opposed: this order (none at 3.16 Å and all at 4.72 Å), −34; all at 3.16 Å and none at 4.72 Å, −32; all at 3.16 Å and half at 4.72 Å, −28; half at 3.16 Å and half at 4.72 Å, −27; parallel, 0. With the full k-points, and relaxed only where that promised a gain, this state lies 34 meV per Ni below parallel spins. Relaxing this order promised next to no gain, so its structure is the one to which the parallel start relaxed. The list leaves out further states, from −26 up.", "Band gap (PBE+D3): 1.20 eV, indirect. The least direct gap is 1.29 eV. That is in the zone of the magnetic cell, which is twice as large as the crystal's primitive cell and folds its bands."], "on_the_method": {"caveats": ["D3's coefficients for Ni aren't steady in this crystal. As its lengths go from 85% to 102%, their change moves D3's energy by 18.2 meV per atom, by the program s-dftd3. In our tests of HSE06+D3, crystals in which it moved by over 8 meV per atom typically came out 2% larger in volume than in r²SCAN+rVV10, and others 3% smaller. So this cell and its energy may be false.", "D3's coefficients change steeply with this crystal's size, which may have given it a false cell, energy, modulus or magnetic order."]}}, "run_times": {"this_calculation": ["PBE+D3 single point, 20 runs: from 6 s (12 atoms, 96 k-points, light settings) to 21 s (24 atoms, 50 k-points, spin-polarised, light settings) on 4 vCPUs (Intel Xeon), summing to 4.0 min.", "PBE+D3 single point (24 atoms, 144 k-points, spin-polarised): 6 s on 16 vCPUs (AMD EPYC).", "PBE+D3 relaxation (12 atoms, 144 k-points, spin-polarised, 8 steps): 6 s on 16 vCPUs (Intel Xeon).", "PBE+D3 relaxation, 2 runs (12 atoms, 72 k-points, spin-polarised, 6 steps): 12 to 13 s each on 4 vCPUs (Intel Xeon).", "PBE+D3 single point with band energies, 3 runs (24 atoms, 144 k-points, spin-polarised): from 10 s (bands at 10 k-points) to 19 s (bands at 42 k-points) on 16 vCPUs, summing to 40 s.", "s-dftd3, D3 dispersion energies at several volumes (12 atoms): 1 s on 4 vCPUs (AMD EPYC).", "Together these used 32 vCPU-minutes."]}}